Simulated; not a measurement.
{"formula": "RbMgPO4·6H2O", "space_group": "Pmn2_1", "property": "band gap", "method": {"name": "HSE06, without phonons or spin–orbit coupling, but for the values that name the coupling", "program": "dft"}, "notes": ["HSE06's band edges were sought on its k-mesh, at points where the ground state's bands lie at or near their edges, and where its own levels pointed to a narrower gap. So a place that symmetry doesn't fix is usually taken from those bands, and is only rough.", "Coordinates of k are in the reciprocal axes of the conventional cell."], "values": {"band_gap_eV": 6.68, "gap_type": "indirect", "valence_top_at": "near k = (0.3, 0.5, 0.03)", "conduction_bottom_at": "Γ", "least_direct_gap_eV": 6.72, "least_direct_gap_at": "Γ", "band_gap_with_spin_orbit_eV": 6.68}, "structure": {"cell": {"a": 6.735, "b": 6.105, "c": 11.235}, "sites": [["Rb", "2a", 0, 0.1615, 0.0104], ["Mg", "2a", 0, 0.1063, 0.3579], ["H", "2a", 0, 0.6543, 0.3903], ["H", "2a", 0, 0.7641, 0.5201], ["H", "4b", 0.1188, 0.4864, 0.2376], ["H", "4b", 0.2032, 0.2897, 0.5456], ["H", "4b", 0.1762, 0.6922, 0.925], ["H", "4b", 0.1737, 0.9015, 0.7117], ["H", "4b", 0.2523, 0.8524, 0.2247], ["P", "2a", 0, 0.5194, 0.7218], ["O", "2a", 0, 0.421, 0.2774], ["O", "2a", 0, 0.5451, 0.8576], ["O", "2a", 0, 0.7483, 0.6616], ["O", "2a", 0, 0.7939, 0.4325], ["O", "4b", 0.1882, 0.3965, 0.6805], ["O", "4b", 0.2144, 0.0062, 0.2409], ["O", "4b", 0.2258, 0.2153, 0.4682]], "relaxed_in": "r²SCAN+rVV10", "starting_structure": "a measured one from the Crystallography Open Database"}, "ground_state": {"method": "r²SCAN+rVV10", "program": "dft", "energy_above_hull_meV_per_atom": 0, "band_gap_eV": 5.42, "magnetic_order": "none"}, "notes_on_the_results": {"notes": ["Spin–orbit coupling doesn't change the gap in r²SCAN on this structure, and so is taken not to change HSE06's."], "on_the_method": {"known_error": "In our tests on 19 crystals other than halides to which it gave over 6 eV, HSE06 missed the measured gap, mostly an edge of absorption, by 0.65 eV on average, and was usually too narrow."}}, "run_times": {"this_property": ["HSE06 single point with band energies (50 atoms, 18 k-points, bands at 8 k-points): 60 s on 16 vCPUs (AMD EPYC).", "r²SCAN single point (50 atoms, 24 k-points): 20 s on 4 vCPUs (AMD EPYC).", "r²SCAN single point (50 atoms, 90 k-points): 21 s on 16 vCPUs (AMD EPYC).", "r²SCAN single point with band energies, 2 runs (50 atoms, 24 k-points): 13 s (bands at 14 k-points) and 25 s (bands at 58 k-points) on 16 vCPUs (AMD EPYC).", "r²SCAN+SOC single point with band energies (50 atoms, 24 k-points, with a search for the band edges over many further k-points): 2.1 min on 16 vCPUs (AMD EPYC).", "Together these used 66 vCPU-minutes.", "Of these, the runs added for a study of the band edges with spin–orbit coupling (methods run: r²SCAN, r²SCAN+SOC) used 50 vCPU-minutes.", "A calculation may also rest on runs that weren't added for it."]}}